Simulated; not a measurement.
{"formula": "MgAl2Se4", "space_group": "R-3m", "property": "point defect", "of": {"defect": "Si on Al's site"}, "method": {"name": "DD-RSH-CAM supercell at one k-point, with the atoms held where r²SCAN+rVV10 left them after a search in PBEsol, and corrected for its size", "program": "VASP 6.6.1, with our DFT code for the band gap and the permittivities, and pydefect 0.10.1 for the correction", "known_error": "Seventeen donors' levels were 0.19 eV from measured ones on average, but the six deeper than 0.1 eV were 0.4 off and the worst 1.7."}, "notes": ["Charges from +1 to −1 were calculated, in a supercell of 49 atoms whose images lie 10.3 Å apart. There, at one mean-value k-point, away from Γ, VASP relaxed twelve defect structures with PBEsol, and then, with r²SCAN+rVV10, the best at each charge that the defect held. A relaxation stops, often at its first step in the second functional, once it is predicted to gain under 4 meV more in the first or 8 meV in the second, and that gain is counted. One that runs out of steps may have up to 50 meV left. The size correction (after Kumagai and Oba) uses a static permittivity of 6.4 to 9.0 by axis.", "VASP then ran DD-RSH-CAM on four of the defect's structures and on the perfect cell, with the atoms held. Those are the states that were stable in r²SCAN or might become so, and the hybrid hasn't tested any other charge. The valence-band top is the perfect cell's highest level, moved by r²SCAN's step from its k-point to the true top, and the gap of 2.7 eV is DD-RSH-CAM's by our DFT code. DD-RSH-CAM's share of exact exchange falls from 100% at short range to 19% at long range, which is the inverse of the crystal's electronic permittivity, and is half way between at 0.4 Å.", "Only the nearest neighbours are listed, so longer bonds may be left out.", "The remaining notes are on the crystal's structure and ground state.", "The gap in r²SCAN+rVV10 is typically 20 to 30% too narrow, by our tests."], "caution": "Some of these results are doubtful; see the notes after them.", "structure": {"cell": {"a": 3.875, "c": 38.693}, "sites": [["Mg", "3a", 0, 0, 0], ["Al", "6c", 0, 0, 0.2372], ["Se", "6c", 0, 0, 0.1234], ["Se", "6c", 0, 0, 0.2962]], "relaxed_in": "r²SCAN+rVV10", "starting_structure": "a calculated one from the Materials Project"}, "values": {"host_band_gap_eV": 2.69, "stable_charges": [1, -1], "transition_levels": [{"charges": "+1/-1", "above_valence_band_eV": 1.64, "below_conduction_band_eV": 1.05}]}, "ground_state": {"method": "r²SCAN+rVV10", "program": "our DFT code", "energy_above_hull_meV_per_atom": 23, "magnetic_order": "none"}, "notes_on_the_results": {"notes": ["As the Fermi level rises through the gap, the defect's charge goes from +1 to −1. (+1/−1) lies 1.64 eV above the valence-band top and 1.05 eV below the conduction-band bottom. It takes more than one electron at once (negative U), and there the charge 0 lies 0.11 eV higher.", "Counting from the valence-band top, the study from r²SCAN+rVV10's energies, in HSE06's gap of 2.1 eV, has (+1/0) at 0.85 eV; (0/−1) unsettled at 1.60 eV. That puts (+1/0) 1.23 eV below HSE06's conduction-band bottom. That study's energy at a charge of 0 isn't plain r²SCAN's, whose self-interaction tends to spread a carrier. The trapped electron's energy is taken from its orbital, as calculated in the same structure without that carrier. Not all of that study's levels are settled.", "At a charge of +1, it has 4 Se at 2.18 to 2.39 Å, where Al had 4 Se at 2.29 to 2.47 Å. At a charge of −1, it has 3 Se at 2.23 to 2.59 Å and 1 Al at 2.70 Å, where Al had 4 Se at 2.29 to 2.47 Å (of which 1 Se is now 4.18 Å away), and lies 1.6 Å off the site.", "With self-interaction taken out, the study in r²SCAN traps an electron 1.23 eV from the conduction-band bottom, at a charge of 0. Methods can differ by half an eV or more on such a carrier, even on one structure.", "The remaining notes are on the crystal's structure and ground state.", "The crystal lies 23 meV per atom above another structure of this formula, one built by analogy with a form of ZnAl₂Se₄, in space group I-4."]}, "run_times": {"this_property": ["Our DFT code, r²SCAN DFPT permittivity and Born charges with their ground state (7 atoms, 98 k-points, 392-point k-mesh for the density and further k-points of its own for the field's response): 73 s on 4 vCPUs (AMD EPYC).", "Our DFT code, RPA@r²SCAN dielectric matrix at one q-point with its ground state (7 atoms, 4 k-points, 700 empty bands, 150 eV screening cutoff): 11 s on 16 vCPUs (AMD EPYC).", "Our DFT code, DD-RSH-CAM single point (7 atoms, 64 k-points): 18 s on 16 vCPUs (AMD EPYC).", "Our DFT code, DD-RSH-CAM's screened stand-in single point with band energies (7 atoms, 64 k-points, bands at 2 k-points): 37 s on 16 vCPUs (AMD EPYC).", "Our DFT code, r²SCAN single point, 2 runs (7 atoms): 10 s (256 k-points) and 11 s (64 k-points) on 4 vCPUs.", "Our DFT code, r²SCAN single point with band energies, 3 runs (7 atoms): from 6 s (128 k-points, bands at 4 k-points) to 9 s (64 k-points, bands at 59 k-points) on 4 vCPUs, summing to 23 s.", "Our DFT code, HSE06 single point with band energies (7 atoms, 64 k-points, bands at 2 k-points): 21 s on 16 vCPUs (AMD EPYC).", "Our DFT code, r²SCAN DFPT Γ-point phonons, permittivity and Born charges with their ground state (7 atoms, 98 k-points, 392-point k-mesh for the density and further k-points of its own for the field's response): 3.4 min on 4 vCPUs (Intel Xeon Platinum 8259CL).", "pydefect, finite-size charge corrections, 18 runs: 2 to 3 s each on 4 vCPUs, summing to 41 s.", "Its runs, timed or not, include those on the perfect crystal, and the semilocal search for the defect's structures."]}}